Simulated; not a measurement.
{"formula": "CaRh2SiP", "space_group": "I4mm", "property": "electric field gradients and quadrupole couplings", "method": {"name": "r²SCAN", "program": "dft", "known_error": "In our tests on 74 crystals, 83 quadrupole couplings of various elements lay typically 10% from the measured ones, and within 25% four times in five, though small ones can be far off."}, "notes": ["The gradients are for atoms at rest. Vzz is the tensor's principal value of largest size. A coupling is the size of eQVzz/h, for the isotope's tabulated quadrupole moment Q (Stone, IAEA, INDC(NDS)-0833, 2021)."], "caution": "Some of these results are doubtful; see the notes after them.", "values": {"sites": {"Ca": {"Vzz_1e21_V_per_m2": -1.32, "asymmetry": 0.0, "Vzz_axis": "along c", "isotope": "43Ca", "quadrupole_coupling_size_MHz": 1.3, "highest_NQR_line_MHz": 0.279}, "Rh": {"Vzz_1e21_V_per_m2": -2.03, "asymmetry": 0.46}, "Si": {"Vzz_1e21_V_per_m2": 1.75, "asymmetry": 0.0}, "P": {"Vzz_1e21_V_per_m2": 1.73, "asymmetry": 0.0}}}, "structure": {"cell": {"a": 4.029, "c": 9.894}, "sites": [["Ca", "2a", 0, 0, 0], ["Rh", "4b", 0, 0.5, 0.2465], ["Si", "2a", 0, 0, 0.375], ["P", "2a", 0, 0, 0.6186]], "relaxed_in": "r²SCAN", "starting_structure": "a calculated one from the Open Quantum Materials Database"}, "ground_state": {"method": "r²SCAN", "program": "dft", "energy_above_hull_meV_per_atom": 0, "magnetic_order": "none"}, "notes_on_the_results": {"notes": ["At Rh, Si and P, a coarser mesh of k-points may change the gradient by up to a quarter, or by 0.04 × 10²¹ V/m² where it is small."]}, "run_times": {"this_property": ["r²SCAN single point with electric field gradients, 2 runs (5 atoms): 20 s (2,304 k-points) and 36 s (4,800 k-points) on 4 vCPUs (AMD EPYC)."]}}